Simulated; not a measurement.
{"formula": "CaMgSn2Se4", "space_group": "P2/m", "property": "orbital make-up of the electronic states", "method": {"name": "r²SCAN+rVV10, with Löwdin's projections of the states", "program": "our DFT code", "known_error": "In our tests on 61 crystals, our DFT code and VASP agreed within 0.05 eV on a centre and 1 point on a share nine times in ten, but another choice of orbitals often changes a share by 10 to 60% of itself, and typically moves a centre by 0.1 eV, or by 0.3 for an early metal's d and 0.7 for a metal's p."}, "notes": ["Our DFT code projects the states on free atoms' orbitals, made orthogonal by Löwdin's method, and our own script averages over energy, so counts and shares are approximate.", "A shell's centre is the mean energy of the middle 80% of its filled states, over all its element's atoms, and its marks are the means around their 10% and 90% points. Its count includes its share of the bonds, so a formally empty shell has one too.", "Energies are from the valence-band top, and states are counted down to −17 eV. A shell may have gaps between its marks, so its centre is a mean and needn't be a level. Weight in a distant band can pull a mark far out, and the centre too.", "The shares of the highest filled and the lowest empty state are means over any states that are degenerate with them. Those within 0.3 eV can differ, since a flatter band nearby can outweigh that state.", "The rest of the states lies in shells that aren't named, such as most elements' outer s, or in no orbital, as between the atoms. At the lowest empty state it is so large that the named shells are a poor description. Most metals' empty p shells aren't projected on, so their neighbours' counts and shares take in part of that weight.", "The empty d shell of Ca is projected on for the shares, and not for the counts.", "The d shell of Ca is wide enough to take in part of the neighbours' states, so its weight in the filled states can be too high.", "These states are calculated without spin–orbit coupling, which would split Se 4p and Sn 5p."], "caution": "The crystal's structure or ground state is in some doubt; see the notes after the results.", "values": {"filled_shells": {"Sn 5s": {"electrons_per_atom": 1.9, "centre_eV": -6.19, "lower_mark_eV": -8.9, "upper_mark_eV": -1.1}, "Sn 5p": {"electrons_per_atom": 1.6, "centre_eV": null, "lower_mark_eV": null, "upper_mark_eV": -2.8}, "Se 4p": {"electrons_per_atom": 5.0, "centre_eV": -3.34, "lower_mark_eV": -5.7, "upper_mark_eV": -1.7}}, "shares_within_0.3_eV_of_the_valence_band_top_percent": {"Se 4p": 62, "Sn 5s": 27, "Sn 5p": 3, "Ca 3d": 3, "the rest": 5}, "shares_within_0.3_eV_of_the_conduction_band_bottom_percent": {"Sn 5p": 54, "Se 4p": 8, "Ca 3d": 3, "the rest": 36}, "shares_of_the_highest_filled_state_percent": {"Se 4p": 67, "Sn 5s": 28, "the rest": 5}, "shares_of_the_lowest_empty_state_percent": {"Sn 5p": 49, "Ca 3d": 6, "Se 4p": 1, "the rest": 44}}, "structure": {"cell": {"a": 7.178, "b": 4.136, "c": 7.248, "beta": 109.24}, "sites": [["Ca", "1a", 0, 0, 0], ["Mg", "1e", 0.5, 0.5, 0], ["Sn", "1f", 0, 0.5, 0.5], ["Sn", "1g", 0.5, 0, 0.5], ["Se", "2m", 0.2669, 0, 0.7709], ["Se", "2n", 0.2547, 0.5, 0.2354]], "relaxed_in": "r²SCAN+rVV10", "starting_structure": "a calculated one from the Alexandria database"}, "ground_state": {"method": "r²SCAN+rVV10", "program": "our DFT code", "energy_above_hull_meV_per_atom": 94, "magnetic_order": "none"}, "notes_on_the_results": {"notes": ["Part of Sn 5p lies far down, among the s bands, which pull its lower mark down to −13.5 eV, and can pull its centre too, which comes out at −5.13 eV, so neither is given as a value.", "The remaining notes are on the crystal's structure and ground state.", "At its size, the gap in r²SCAN+rVV10 is typically 20 to 40% too narrow, by our tests, and can be under half the real one."]}, "run_times": {"this_property": ["Our DFT code, r²SCAN+rVV10 single point with density of states, 2 runs (8 atoms, 175 k-points, 896-point k-mesh for the density of states): 19 to 24 s each on 16 vCPUs (AMD EPYC).", "Of these, the runs added for the analysis of the shells (methods run: r²SCAN+rVV10) used 5.1 vCPU-minutes.", "Of these, the runs added for the analysis of the band edges (methods run: r²SCAN+rVV10) used 6.4 vCPU-minutes.", "A calculation may also rest on runs that weren't added for it."]}}